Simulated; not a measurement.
{"formula": "Ag2CrO4", "space_group": "Pnma", "property": "relaxed structure and ground state", "method": {"name": "PBE", "program": "dft", "in_general": "The crystal is relaxed with density functional theory in a plane-wave PAW code, using PBE, a GGA functional, with spin. DFT starts from a learned potential's guess (PET-MAD or PET-OMat) where that lies near the starting structure, and from the starting structure too where the guess goes far. A few collinear magnetic orders are tried wherever a moment survives, and the relaxation keeps the starting symmetry unless such an order lowers it. All this is at 0 K, for perfectly ordered crystals, without zero-point energy, spin–orbit coupling, a Hubbard U or long-range dispersion forces."}, "structure": {"cell": {"a": 10.286, "b": 7.006, "c": 5.651}, "sites": [["Ag", "4a", 0, 0, 0], ["Ag", "4c", 0.1412, 0.25, 0.5253], ["Cr", "4c", 0.3191, 0.25, 0.0429], ["O", "4c", 0.1586, 0.25, 0.1053], ["O", "4c", 0.3446, 0.25, 0.7538], ["O", "8d", 0.1124, 0.5557, 0.6618]], "relaxed_in": "PBE", "starting_structure": "a measured one from the Crystallography Open Database", "before_relaxation": {"space_group": "Pnma", "cell": {"a": 10.063, "b": 7.029, "c": 5.54}, "sites": [["Ag", "4a", 0, 0, 0], ["Ag", "4c", 0.134, 0.25, 0.4967], ["Cr", "4c", 0.3161, 0.25, 0.0161], ["O", "4c", 0.1506, 0.25, 0.0677], ["O", "4c", 0.3502, 0.25, 0.7211], ["O", "8d", 0.1155, 0.5647, 0.6417]]}}, "values": {"volume_Å3_per_atom": 14.54, "density_g_per_cm3": 5.41, "formation_energy_eV_per_atom": -1.078, "band_gap_eV": 1.35, "least_direct_gap_eV": 1.41, "magnetic_order": "none"}, "measured": ["Measured at an unlisted temperature: a = 10.063 Å, b = 7.029 Å and c = 5.540 Å (Hackert and Jacobson, Journal of Solid State Chemistry, 1971; COD 1509782). The relaxed volume is 3.9% larger. In the measured cell, the relaxed fractional coordinates put every atom within 0.23 Å of its measured place."], "notes_on_the_results": {"notes": ["Relaxed Ag₂CrO₄: space group Pnma, 28 atoms in the primitive cell, 14.54 Å³ per atom, 5.41 g/cm³", "Neighbours: Ag1 has 6 O (2 at 2.27, 2 at 2.47 and 2 at 2.77 Å) [AgO₆ octahedron, uneven bonds, angles 87 to 93°]. Ag2 has 4 O (2 at 2.30, 1 at 2.38 and 1 at 2.46 Å) [AgO₄, with angles of 86, 110, 117 and 138°]. Cr has 4 O (1 at 1.65, 2 at 1.67 and 1 at 1.69 Å) [CrO₄ tetrahedron]. O1 has 1 Cr at 1.69 Å and 3 Ag (1 at 2.38 and 2 at 2.47 Å). O2 has 1 Cr at 1.65 Å and 3 Ag (1 at 2.46 and 2 at 2.77 Å). O3 has 1 Cr at 1.67 Å and 2 Ag at 2.27 and 2.30 Å. The shortest Ag–Cr distance is 3.28 Å and Ag–Ag 3.50 Å.", "DFT ends in this structure both from the starting structure and from a learned potential's guess.", "Formation energy: −1.078 eV per atom, from fcc Ag (space group Fm-3m), antiferromagnetic bcc Cr (space group Im-3m) and O₂ molecules.", "Magnetism: no moments survive from a start with parallel spins.", "Band gap (PBE): 1.35 eV, indirect, from Γ to a point near k = (0, 0, 0.4). The least direct gap is 1.41 eV, at a point near k = (0, 0, 0.33). Here k is in the reciprocal axes of the conventional cell."]}, "run_times": {"this_calculation": ["The learned potential PET-OMat, first guess at the structure, which DFT may not use (28 atoms): 11 s on 4 vCPUs (AMD EPYC).", "PBE single point, 3 runs (28 atoms): from 33 s (24 k-points, spin-polarised) to 40 s (96 k-points) on 4 vCPUs, summing to 1.8 min.", "PBE relaxation, 2 runs (28 atoms, 6 steps): 20 s (24 k-points) and 35 s (18 k-points) on 4 vCPUs.", "PBE single point with band energies (28 atoms, 24 k-points, bands at 53 k-points): 7 s on 16 vCPUs (AMD EPYC).", "PBE single point with band energies (28 atoms, 24 k-points, bands at 23 k-points): 36 s on 4 vCPUs (Intel Xeon).", "Together these used 16 vCPU-minutes."]}}